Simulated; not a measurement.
{"formula": "Cs2Gd6N2Te7", "space_group": "C2/m", "property": "Bader charges", "method": {"name": "r²SCAN+rVV10, with Bader's analysis of the density", "program": "our DFT code", "known_error": "In our tests on over 100 crystals, our DFT code's and VASP's mean charges of an element differed by 0.01 e in the median, and by about 0.3 e at most, in perchlorates, where our DFT code's match a calculation with all the electrons."}, "notes": ["Sites are numbered by element in the order of the structure's list, and are given only where an element's atoms differ by 0.05 e or more.", "A Bader charge is not an oxidation state: in a salt it's usually smaller, and in an alloy it also counts how the atoms share the space.", "Our own script averages the atoms' charges, and gives any maximum of the density on a bond between two like atoms of a non-metal or metalloid to those atoms.", "The values leave out spin–orbit coupling.", "The remaining notes are on the crystal's structure and ground state.", "Without spin–orbit coupling, a narrow gap in r²SCAN+rVV10 of a compound of Sb, Te, Hg or Tl can be too wide as well as too narrow.", "With spin–orbit coupling a gap in r²SCAN+rVV10 is usually too narrow, so it needn't be nearer the real one than the gap without.", "r²SCAN+rVV10 can choose the wrong magnetic order, or give one to a crystal that really has none."], "caution": "The crystal's structure or ground state is in some doubt; see the notes after the results.", "values": {"mean_charges_e": {"Cs": 0.79, "Gd": 1.78, "N": -1.71, "Te": -1.26}, "charges_of_unlike_sites_e": {"Gd1": 1.75, "Gd2": 1.74, "Gd3": 1.86}, "mean_basin_volumes_Å3": {"Cs": 40.2, "Gd": 18.3, "N": 16.2, "Te": 48.9}}, "structure": {"cell": {"a": 23.981, "b": 4.238, "c": 11.444, "beta": 103.71}, "sites": [["Cs", "4i", 0.0663, 0, 0.6974], ["Gd", "4i", 0.1648, 0, 0.391], ["Gd", "4i", 0.2158, 0, 0.13], ["Gd", "4i", 0.4098, 0, 0.8629], ["N", "4i", 0.1377, 0, 0.1956], ["Te", "2a", 0, 0, 0], ["Te", "4i", 0.2405, 0, 0.6623], ["Te", "4i", 0.3367, 0, 0.0584], ["Te", "4i", 0.4254, 0, 0.5952]], "relaxed_in": "r²SCAN+rVV10", "starting_structure": "a calculated one from the Open Quantum Materials Database"}, "ground_state": {"method": "r²SCAN+rVV10", "program": "our DFT code", "energy_above_hull_meV_per_atom": 0, "magnetic_order": "antiferromagnetic", "kind_of_order_is_decided_in_this_method": false}, "notes_on_the_results": {"notes": ["The remaining notes are on the crystal's structure and ground state.", "The magnetic order is undecided, since the lowest states are too close to rank with confidence.", "The gap depends on the order: in r²SCAN+rVV10 and on the same k-points, another state, with a net moment of 14.0 μB per formula unit, has a gap that is 0.11 eV narrower."]}, "run_times": {"this_property": ["Our DFT code, r²SCAN+rVV10 single point with Bader charges (17 atoms, 96 k-points, spin-polarised): 2.6 min on 16 vCPUs (AMD EPYC)."]}}